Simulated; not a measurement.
{"formula": "Ca2ZnGa2", "space_group": "C2/m", "property": "orbital make-up of the electronic states", "method": {"name": "r²SCAN, with Löwdin's projections of the states", "program": "our DFT code", "known_error": "In our tests on 61 crystals, our DFT code and VASP agreed within 0.05 eV on a centre and 1 point on a share nine times in ten, but another choice of orbitals often changes a share by 10 to 60% of itself, and typically moves a centre by 0.1 eV, or by 0.3 for an early metal's d and 0.7 for a metal's p."}, "notes": ["Our DFT code projects the states on free atoms' orbitals, made orthogonal by Löwdin's method, and our own script averages over energy, so counts and shares are approximate.", "A shell's centre is the mean energy of the middle 80% of its filled states, over all its element's atoms, and its marks are the means around their 10% and 90% points. Its count includes its share of the bonds, so a formally empty shell has one too.", "In our tests against measurement (in arXiv:1505.05245 and arXiv:2007.11150), r²SCAN put the d states of Zn and Cd 1.6 to 3.2 eV too high.", "Energies are from the Fermi level, and states are counted down to −17 eV. A shell may have gaps between its marks, so its centre is a mean and needn't be a level. Weight in a distant band can pull a mark far out, and the centre too.", "Densities of states are of both spins, and are converged to about 5%, except beside narrow peaks and in dips. Those at the Fermi level are averaged over about 0.1 eV, so beside a steep edge they take in its tail.", "The rest of the states lies in shells that aren't named, such as most elements' outer s, or in no orbital, as between the atoms. Most metals' empty p shells aren't projected on, so their neighbours' counts and shares take in part of that weight.", "The empty d shell of Ca is projected on for the shares, and not for the counts.", "The d shell of Ca is wide enough to take in part of the neighbours' states, so its weight at the Fermi level can be too high."], "values": {"filled_shells": {"Zn 3d": {"electrons_per_atom": 10.0, "centre_eV": -7.32, "lower_mark_eV": -7.6, "upper_mark_eV": -7.1}, "Ga 4s": {"electrons_per_atom": 1.5, "centre_eV": -6.05, "lower_mark_eV": -8.1, "upper_mark_eV": -2.4}, "Ga 4p": {"electrons_per_atom": 3.1, "centre_eV": -1.79, "lower_mark_eV": -5.3, "upper_mark_eV": -0.3}}, "states_at_the_fermi_level_per_eV_per_atom": 0.62, "mean_states_per_eV_per_atom_in_ranges_from_the_fermi_level": {"−1.5 to 0 eV": 0.57, "−0.3 to 0 eV": 0.61, "0 to 0.3 eV": 0.54, "0 to 1.5 eV": 0.43}, "shares_at_the_fermi_level_percent": {"Ga 4p": 56, "Ca 3d": 34, "Ga 4s": 2, "the rest": 8}, "states_at_the_fermi_level_per_eV_per_atom_of_its_element": {"Ca 3d": 0.52, "Zn 3d": 0.014, "Ga 4s": 0.031, "Ga 4p": 0.86}}, "structure": {"cell": {"a": 10.832, "b": 4.426, "c": 10.829, "beta": 118.22}, "sites": [["Ca", "4i", 0.0149, 0, 0.3339], ["Ca", "4i", 0.1917, 0, 0.1072], ["Zn", "4i", 0.2748, 0, 0.6498], ["Ga", "4i", 0.3595, 0, 0.4378], ["Ga", "4i", 0.4879, 0, 0.1147]], "relaxed_in": "r²SCAN", "starting_structure": "a calculated one from the Alexandria database"}, "ground_state": {"method": "r²SCAN", "program": "our DFT code", "energy_above_hull_meV_per_atom": 20, "magnetic_order": "none"}, "notes_on_the_results": {"notes": ["Within 1.5 eV of the Fermi level the density of states, per eV and atom and averaged over about 0.1 eV, is highest (0.63) at −0.55 eV. It stays above half of that from −2.03 to +0.42 eV, which reaches beyond those 1.5 eV. Within 1.5 eV of the Fermi level it is lowest (0.23) at +0.80 eV."]}, "run_times": {"this_property": ["Our DFT code, r²SCAN single point with density of states, 2 runs (10 atoms, 9×9×9 k-mesh, 17×17×17 k-mesh for the density of states): 96 s to 2.0 min each on 16 vCPUs (AMD EPYC).", "Of these, the runs added for the analysis of the shells (methods run: r²SCAN) used 32 vCPU-minutes.", "Of these, the runs added for the analysis of the Fermi level (methods run: r²SCAN) used 26 vCPU-minutes.", "A calculation may also rest on runs that weren't added for it."]}}